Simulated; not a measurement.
{"formula": "Sr3Sn2O7", "space_group": "Cmcm", "property": "surface energy and band edges", "of": {"face": "(1 0 0)", "termination": "O, with Sr at 0.21 Å beneath it as cut"}, "method": {"name": "r²SCAN on a slab, with HSE06 for the band edges that are marked so", "program": "dft", "known_error": "In our tests on ten faces, ionisation energies were on average 0.4 eV off in HSE06 and 0.8 in r²SCAN, and up to 1.1 and 1.7 too low (MgO), and seven faces' affinities 0.3 and 0.4 eV off on average, and up to 0.9 and 1.2; the surface energy is untested."}, "notes": ["The band edges are the crystal's own, and leave out the face's states in the gap.", "The cut breaks 12.1 Sr–O (2.42 Å) bonds per nm², for the two new faces together.", "The slab is bare and stoichiometric. A learned potential (PET-OMat) chose its cut and starting positions, from which r²SCAN relaxed it, with its middle held. A reconstruction may have been missed.", "The values leave out spin–orbit coupling.", "The remaining notes are on the crystal's structure and ground state.", "The gap in r²SCAN is typically 20 to 30% too narrow, by our tests."], "caution": "Some of these results are doubtful; see the notes after them.", "structure": {"cell": {"a": 20.539, "b": 5.798, "c": 5.722}, "sites": [["Sr", "4c", 0, 0.2468, 0.25], ["Sr", "8g", 0.1868, 0.2388, 0.25], ["Sn", "8g", 0.0985, 0.7489, 0.25], ["O", "4c", 0, 0.6832, 0.25], ["O", "8e", 0.0842, 0, 0], ["O", "8e", 0.3897, 0, 0], ["O", "8g", 0.197, 0.8038, 0.25]], "relaxed_in": "r²SCAN", "starting_structure": "a calculated one from the Materials Project", "slab": {"atoms": 72, "thickness_A": 30.8, "surface_cell": {"a": 5.72, "b": 5.8, "gamma": 90.0}}}, "values": {"surface_energy_J_per_m2": 0.83, "ionisation_energy_eV": 4.66, "electron_affinity_eV": 1.51, "ionisation_energy_hse06_eV": 5.39, "electron_affinity_hse06_eV": 1.3, "gap_at_face_eV": 2.99, "filled_surface_states_above_valence_top_eV": 0.16, "tensile_surface_stress_averaged_over_directions_N_per_m": 1.1, "outer_atoms_move_out_from_slab_middle_A": {"O": -0.02}}, "ground_state": {"method": "r²SCAN", "program": "dft", "energy_above_hull_meV_per_atom": 1, "magnetic_order": "none"}, "notes_on_the_results": {"notes": ["Relaxed in the learned potential, the crystal itself gains a little by distorting, which may have lowered this surface energy by up to 0.03 J/m²."]}, "run_times": {"this_property": ["The learned potential PET-OMat, first guess at the structure, which DFT may not use (24 atoms): 9 s on 4 vCPUs (AMD EPYC).", "The learned potential PET-OMat, screening and relaxations of candidate slabs, 4 runs: from 73 s (at most 128 atoms, 1 face) to 5.8 min (at most 128 atoms, 12 faces) on 16 vCPUs, summing to 10 min.", "r²SCAN relaxation in a fixed cell, 8 runs (cell with vacuum): from 42 s (48 atoms, 9 k-points, 4 steps) to 16 min (120 atoms, 4 k-points, 7 steps) on 16 vCPUs, summing to 39 min.", "r²SCAN single point, 12 runs (cell with vacuum): from 12 s (48 atoms, 6 k-points) to 3.1 min (120 atoms, 6 k-points) on 16 vCPUs, summing to 13 min.", "r²SCAN single point, 4 runs: from 24 s (24 atoms, 40 k-points) to 51 s (48 atoms, 9 k-points, cell with vacuum) on 4 vCPUs, summing to 2.1 min.", "r²SCAN single point with band energies, 4 runs (cell with vacuum): from 2.1 min (72 atoms, 8 k-points, bands at 22 k-points) to 26 min (120 atoms, 6 k-points, bands at 17 k-points) on 16 vCPUs, summing to 36 min.", "r²SCAN single point with band energies (24 atoms, 20 k-points, bands at 1 k-point): 21 s on 4 vCPUs (AMD EPYC).", "HSE06 single point with band energies (24 atoms, 20 k-points, bands at 2 k-points): 68 s on 16 vCPUs (AMD EPYC).", "HSE06 single point, 4 runs (cell with vacuum): from 3.3 min (48 atoms, 9 k-points) to 1.7 h (72 atoms, 4 k-points) on 16 vCPUs, summing to 2.7 h.", "Together these used 70 vCPU-hours.", "These runs were for 4 cuts of its faces together."]}}